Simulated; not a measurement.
{"formula": "CaAgSb", "space_group": "P-62m", "property": "electric field gradients and quadrupole couplings", "method": {"name": "r²SCAN", "program": "dft", "known_error": "These runs use's own PAW data, which differ from the ground state's."}, "notes": ["The gradients are for atoms at rest. Vzz is the tensor's principal value of largest size. A coupling is the size of eQVzz/h, for the isotope's tabulated quadrupole moment Q (Stone, IAEA, INDC(NDS)-0833, 2021). A site's number counts its element's sites in the structure's order.", "Spin–orbit coupling is left out, which can move the gradients at and beside Sb. In our tests it moved some heavy elements' by next to nothing, and Bi's in Bi₂Se₃ by over half.", "The remaining notes are on the crystal's structure and ground state.", "The ground state's two gaps alone don't show whether spin–orbit coupling has inverted the bands."], "caution": "Some of these results are doubtful; see the notes after them.", "values": {"sites": {"Ca": {"Vzz_1e21_V_per_m2": 1.06, "asymmetry": 0.15, "isotope": "43Ca", "quadrupole_coupling_size_MHz": 1.05, "highest_NQR_line_MHz": 0.224}, "Ag": {"Vzz_1e21_V_per_m2": 1.8, "asymmetry": 0.03}, "Sb1": {"Vzz_1e21_V_per_m2": 13.4, "asymmetry": 0.0, "Vzz_axis": "along c", "isotope": "121Sb", "quadrupole_coupling_size_MHz": 176, "highest_NQR_line_MHz": 52.9}, "Sb2": {"Vzz_1e21_V_per_m2": -16.8, "asymmetry": 0.0, "Vzz_axis": "along c", "isotope": "121Sb", "quadrupole_coupling_size_MHz": 220, "highest_NQR_line_MHz": 66.0}}}, "structure": {"cell": {"a": 7.529, "c": 4.547}, "sites": [["Ca", "3f", 0.42, 0, 0], ["Ag", "3g", 0.7532, 0, 0.5], ["Sb", "1a", 0, 0, 0], ["Sb", "2d", "1/3", "2/3", 0.5]], "relaxed_in": "r²SCAN", "starting_structure": "a calculated one from the Open Quantum Materials Database"}, "ground_state": {"method": "r²SCAN", "program": "dft", "energy_above_hull_meV_per_atom": 0, "magnetic_order": "none"}, "notes_on_the_results": {"notes": ["By Löwdin's projections in the DFT code, Sb1's p orbital along the axis of Vzz holds 1.37 electrons, and the two across it 1.44 each on average; Sb2's p orbital along the axis of Vzz holds 1.47 electrons, and the two across it 1.38 each on average. These counts move charge from anions to cations, so they compare only between sites with like neighbours, and to about 0.03 electron. In our tests an imbalance of under 0.2 electron followed the gradient poorly.", "At Ca and Ag, a coarser mesh of k-points may change the gradient by up to a quarter, or by 0.04 × 10²¹ V/m² where it is small.", "The remaining notes are on the crystal's structure and ground state.", "The ground state's bands, in r²SCAN, touch or overlap only slightly, and that functional can close a real gap."]}, "run_times": {"this_property": ["r²SCAN single point with electric field gradients (9 atoms, 2,178 k-points): 1.7 min on 4 vCPUs (Intel Xeon).", "r²SCAN single point with electric field gradients on a coarser k-mesh as a check (9 atoms, 1,134 k-points): 94 s on 4 vCPUs (Intel Xeon).", "r²SCAN single point (9 atoms, 200 k-points): 34 s on 4 vCPUs (Intel Xeon).", "Together these used 15 vCPU-minutes."]}}